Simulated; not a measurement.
{"material": "amorphous Ba₀.₇Al₀.₃O₁.₁₅ on 4H-SiC", "family": "amorphous insulators on GaN and silicon carbide", "design": {"channel": "4H-SiC", "host": "Ba", "guest": "Al", "share": 0.3, "nitrogen": 0}, "what": "one periodic stack of amorphous Ba₀.₇Al₀.₃O₁.₁₅ and 4H-SiC(0001), with two interfaces", "formula": "Al12Ba28C120H24O58Si120", "method": "Quenched from the melt with the learned potential PET-MAD, and partly relaxed in r²SCAN with the channel's inner planes held. The barriers use this stack's line-up, HSE06 edges for the channel, and dielectric-dependent PBE0 edges for the vibrating glass. The channel is two mirrored halves, whose backs are capped with hydrogen and face each other across a gap.", "check_against_measurements": {"summary": "Barriers for holes were compared with 18 photoemission values from three groups, mostly of simple oxides on GaN. A change of insulator within one group's values was 0.63 eV off, against 1.03 eV for predicting no change, but among the metal oxides alone it was hardly better than predicting no change. Barriers for electrons failed the same check (1.6 eV off, no better than no change), and oxynitrides, the interface's own dipole and the other properties are unchecked.", "properties": {"barrier for holes": {"bar": "missed, with an error in a change of 0.63 eV, where 0.5 was allowed and predicting no change gives 1.03", "least_change_taken_as_resolved": "0.65 eV"}}, "failed": {"barrier for electrons": "an error in a change of 1.63 eV, against a bar of 0.50 and 1.60 for predicting no change"}}, "known_limit": "Against 12 measured cases on GaN and SiC, ten of this method's conduction edges were within about 0.8 eV, as often high as low. MgO's was about 3 eV too low, and that of an oxide of Al and Ti 1.5 eV too high. So a change in the barrier for electrons between insulators was no better than predicting none.", "caveats": ["By our own rule, a cell is partly crystallised if its cations' strongest Bragg peak is over half a perfect crystal's. Glassy ones have 0.15 to 0.4 of it, and some lie between.", "The hybrid's gaps of these glasses can miss those of real films by about 2 eV either way. Silica's is 9.9 eV against a measured 8.9 (Afanas'ev and Stesmans, 2000), and MgO's barriers on GaN are 2.3 eV for holes and 0.1 for electrons, against a measured 1.2 and 2.8 (Supardan and colleagues, 2019)."], "quench_ps": 13.8, "partly_crystallised": false, "strongest_bragg_peak_of_the_cations": 0.205, "barriers_ev": {"electrons": 0.63, "holes": 0.958}, "r2scan_gap_at_one_k_point_ev": 1.366, "largest_force_left_ev_angstrom": 0.307, "structure_from_learned_potential": {"lattice_angstrom": [[9.228, 5.328, 0.0], [-9.228, 5.328, 0.0], [0.0, 0.0, 50.124]], "sites_fractional": [["Si", 0.9967, 0.5007, 0.5464], ["Si", 0.1683, 0.8363, 0.5482], ["Si", 0.9951, 0.0023, 0.5495], ["Si", 0.1616, 0.3345, 0.5468], ["Si", 0.3315, 0.667, 0.5364], ["Si", 0.3298, 0.1694, 0.5479], ["Si", 0.4996, 0.5007, 0.5465], ["Si", 0.6603, 0.8283, 0.5482], ["Si", 0.5002, 0.0054, 0.5485], ["Si", 0.6666, 0.3379, 0.5458], ["Si", 0.834, 0.6721, 0.5468], ["Si", 0.8304, 0.1697, 0.549], ["C", 0.1638, 0.6674, 0.534], ["C", 0.333, 0.0036, 0.5354], ["C", 0.1632, 0.1683, 0.5351], ["C", 0.3318, 0.4989, 0.5335], ["C", 0.4985, 0.8367, 0.5341], ["C", 0.4971, 0.3336, 0.5342], ["C", 0.665, 0.6667, 0.5344], ["C", 0.8274, 0.9994, 0.5358], ["C", 0.6654, 0.169, 0.5348], ["C", 0.8339, 0.5046, 0.5335], ["C", 0.0015, 0.8377, 0.5353], ["C", 0.9976, 0.3349, 0.5347], ["Si", 0.1648, 0.6669, 0.4955], ["Si", 0.3333, 0.0016, 0.4972], ["Si", 0.1654, 0.1661, 0.4971], ["Si", 0.3331, 0.4985, 0.4953], ["Si", 0.5014, 0.8356, 0.4958], ["Si", 0.4995, 0.3329, 0.4965], ["Si", 0.6671, 0.6668, 0.4966], ["Si", 0.8326, 0.9999, 0.4976], ["Si", 0.6664, 0.1669, 0.497], ["Si", 0.8332, 0.5006, 0.4963], ["Si", 0.0004, 0.8349, 0.4972], ["Si", 0.9987, 0.3325, 0.4968], ["C", 0.1667, 0.5, 0.484], ["C", 0.3333, 0.8333, 0.484], ["C", 0.1667, 1.0, 0.484], ["C", 0.3333, 0.3333, 0.484], ["C", 0.5, 0.6667, 0.484], ["C", 0.5, 0.1667, 0.484], ["C", 0.6667, 0.5, 0.484], ["C", 0.8333, 0.8333, 0.484], ["C", 0.6667, 1.0, 0.484], ["C", 0.8333, 0.3333, 0.484], ["C", 0.0, 0.6667, 0.484], ["C", 0.0, 0.1667, 0.484], ["Si", 0.1667, 0.5, 0.4463], ["Si", 0.3333, 0.8333, 0.4463], ["Si", 0.1667, 1.0, 0.4463], ["Si", 0.3333, 0.3333, 0.4463], ["Si", 0.5, 0.6667, 0.4463], ["Si", 0.5, 0.1667, 0.4463], ["Si", 0.6667, 0.5, 0.4463], ["Si", 0.8333, 0.8333, 0.4463], ["Si", 0.6667, 1.0, 0.4463], ["Si", 0.8333, 0.3333, 0.4463], ["Si", 0.0, 0.6667, 0.4463], ["Si", 0.0, 0.1667, 0.4463], ["C", 0.1667, 0.6667, 0.4337], ["C", 0.3333, 0.0, 0.4337], ["C", 0.1667, 0.1667, 0.4337], ["C", 0.3333, 0.5, 0.4337], ["C", 0.5, 0.8333, 0.4337], ["C", 0.5, 0.3333, 0.4337], ["C", 0.6667, 0.6667, 0.4337], ["C", 0.8333, 0.0, 0.4337], ["C", 0.6667, 0.1667, 0.4337], ["C", 0.8333, 0.5, 0.4337], ["C", 0.0, 0.8333, 0.4337], ["C", 0.0, 0.3333, 0.4337], ["Si", 0.1667, 0.6667, 0.396], ["Si", 0.3333, 0.0, 0.396], ["Si", 0.1667, 0.1667, 0.396], ["Si", 0.3333, 0.5, 0.396], ["Si", 0.5, 0.8333, 0.396], ["Si", 0.5, 0.3333, 0.396], ["Si", 0.6667, 0.6667, 0.396], ["Si", 0.8333, 0.0, 0.396], ["Si", 0.6667, 0.1667, 0.396], ["Si", 0.8333, 0.5, 0.396], ["Si", 0.0, 0.8333, 0.396], ["Si", 0.0, 0.3333, 0.396], ["C", 1.0, 0.5, 0.3836], ["C", 0.1667, 0.8333, 0.3836], ["C", 0.0, 0.0, 0.3836], ["C", 0.1667, 0.3333, 0.3836], ["C", 0.3333, 0.6667, 0.3836], ["C", 0.3333, 0.1667, 0.3836], ["C", 0.5, 0.5, 0.3836], ["C", 0.6667, 0.8333, 0.3836], ["C", 0.5, 1.0, 0.3836], ["C", 0.6667, 0.3333, 0.3836], ["C", 0.8333, 0.6667, 0.3836], ["C", 0.8333, 0.1667, 0.3836], ["Si", 1.0, 0.5, 0.3458], ["Si", 0.1667, 0.8333, 0.3458], ["Si", 0.0, 0.0, 0.3458], ["Si", 0.1667, 0.3333, 0.3458], ["Si", 0.3333, 0.6667, 0.3458], ["Si", 0.3333, 0.1667, 0.3458], ["Si", 0.5, 0.5, 0.3458], ["Si", 0.6667, 0.8333, 0.3458], ["Si", 0.5, 1.0, 0.3458], ["Si", 0.6667, 0.3333, 0.3458], ["Si", 0.8333, 0.6667, 0.3458], ["Si", 0.8333, 0.1667, 0.3458], ["C", 0.1667, 0.6667, 0.3332], ["C", 0.3333, 0.0, 0.3332], ["C", 0.1667, 0.1667, 0.3332], ["C", 0.3333, 0.5, 0.3332], ["C", 0.5, 0.8333, 0.3332], ["C", 0.5, 0.3333, 0.3332], ["C", 0.6667, 0.6667, 0.3332], ["C", 0.8333, 0.0, 0.3332], ["C", 0.6667, 0.1667, 0.3332], ["C", 0.8333, 0.5, 0.3332], ["C", 0.0, 0.8333, 0.3332], ["C", 0.0, 0.3333, 0.3332], ["H", 0.1667, 0.6667, 0.3119], ["H", 0.3333, 0.0, 0.3119], ["H", 0.1667, 0.1667, 0.3119], ["H", 0.3333, 0.5, 0.3119], ["H", 0.5, 0.8333, 0.3119], ["H", 0.5, 0.3333, 0.3119], ["H", 0.6667, 0.6667, 0.3119], ["H", 0.8333, 0.0, 0.3119], ["H", 0.6667, 0.1667, 0.3119], ["H", 0.8333, 0.5, 0.3119], ["H", 0.0, 0.8333, 0.3119], ["H", 0.0, 0.3333, 0.3119], ["Si", 0.0032, 0.5058, 0.9984], ["Si", 0.1706, 0.8375, 0.0001], ["Si", 0.0044, 0.0044, 0.9987], ["Si", 0.1666, 0.334, 0.9996], ["Si", 0.3359, 0.6724, 0.9995], ["Si", 0.3352, 0.1702, 0.9996], ["Si", 0.5029, 0.5042, 0.9995], ["Si", 0.667, 0.8346, 0.9995], ["Si", 0.5035, 0.0039, 0.0002], ["Si", 0.6731, 0.3363, 0.9972], ["Si", 0.8334, 0.6695, 0.9994], ["Si", 0.8345, 0.1673, 0.0048], ["C", 0.1683, 0.6692, 0.0126], ["C", 0.3365, 0.0043, 0.0127], ["C", 0.168, 0.1694, 0.0129], ["C", 0.3335, 0.5022, 0.0115], ["C", 0.5027, 0.8367, 0.0128], ["C", 0.5046, 0.3363, 0.0113], ["C", 0.668, 0.6694, 0.0131], ["C", 0.8359, 0.0, 0.0124], ["C", 0.6682, 0.1698, 0.0128], ["C", 0.8358, 0.5031, 0.0115], ["C", 0.0019, 0.8366, 0.0116], ["C", 0.0021, 0.3376, 0.0125], ["Si", 0.1666, 0.667, 0.05], ["Si", 0.3337, 0.0007, 0.0501], ["Si", 0.167, 0.167, 0.0501], ["Si", 0.3334, 0.5004, 0.0497], ["Si", 0.5002, 0.8335, 0.0501], ["Si", 0.5013, 0.3341, 0.0495], ["Si", 0.6666, 0.6668, 0.0502], ["Si", 0.8338, 0.9994, 0.0505], ["Si", 0.6664, 0.1674, 0.0506], ["Si", 0.8335, 0.5006, 0.0495], ["Si", 0.0004, 0.8339, 0.0497], ["Si", 0.0007, 0.3346, 0.0505], ["C", 0.1667, 0.5, 0.0627], ["C", 0.3333, 0.8333, 0.0627], ["C", 0.1667, 1.0, 0.0627], ["C", 0.3333, 0.3333, 0.0627], ["C", 0.5, 0.6667, 0.0627], ["C", 0.5, 0.1667, 0.0627], ["C", 0.6667, 0.5, 0.0627], ["C", 0.8333, 0.8333, 0.0627], ["C", 0.6667, 1.0, 0.0627], ["C", 0.8333, 0.3333, 0.0627], ["C", 0.0, 0.6667, 0.0627], ["C", 0.0, 0.1667, 0.0627], ["Si", 0.1667, 0.5, 0.1005], ["Si", 0.3333, 0.8333, 0.1005], ["Si", 0.1667, 1.0, 0.1005], ["Si", 0.3333, 0.3333, 0.1005], ["Si", 0.5, 0.6667, 0.1005], ["Si", 0.5, 0.1667, 0.1005], ["Si", 0.6667, 0.5, 0.1005], ["Si", 0.8333, 0.8333, 0.1005], ["Si", 0.6667, 1.0, 0.1005], ["Si", 0.8333, 0.3333, 0.1005], ["Si", 0.0, 0.6667, 0.1005], ["Si", 0.0, 0.1667, 0.1005], ["C", 0.1667, 0.6667, 0.113], ["C", 0.3333, 0.0, 0.113], ["C", 0.1667, 0.1667, 0.113], ["C", 0.3333, 0.5, 0.113], ["C", 0.5, 0.8333, 0.113], ["C", 0.5, 0.3333, 0.113], ["C", 0.6667, 0.6667, 0.113], ["C", 0.8333, 0.0, 0.113], ["C", 0.6667, 0.1667, 0.113], ["C", 0.8333, 0.5, 0.113], ["C", 0.0, 0.8333, 0.113], ["C", 0.0, 0.3333, 0.113], ["Si", 0.1667, 0.6667, 0.1507], ["Si", 0.3333, 0.0, 0.1507], ["Si", 0.1667, 0.1667, 0.1507], ["Si", 0.3333, 0.5, 0.1507], ["Si", 0.5, 0.8333, 0.1507], ["Si", 0.5, 0.3333, 0.1507], ["Si", 0.6667, 0.6667, 0.1507], ["Si", 0.8333, 0.0, 0.1507], ["Si", 0.6667, 0.1667, 0.1507], ["Si", 0.8333, 0.5, 0.1507], ["Si", 0.0, 0.8333, 0.1507], ["Si", 0.0, 0.3333, 0.1507], ["C", 1.0, 0.5, 0.1632], ["C", 0.1667, 0.8333, 0.1632], ["C", 0.0, 0.0, 0.1632], ["C", 0.1667, 0.3333, 0.1632], ["C", 0.3333, 0.6667, 0.1632], ["C", 0.3333, 0.1667, 0.1632], ["C", 0.5, 0.5, 0.1632], ["C", 0.6667, 0.8333, 0.1632], ["C", 0.5, 1.0, 0.1632], ["C", 0.6667, 0.3333, 0.1632], ["C", 0.8333, 0.6667, 0.1632], ["C", 0.8333, 0.1667, 0.1632], ["Si", 1.0, 0.5, 0.2009], ["Si", 0.1667, 0.8333, 0.2009], ["Si", 0.0, 0.0, 0.2009], ["Si", 0.1667, 0.3333, 0.2009], ["Si", 0.3333, 0.6667, 0.2009], ["Si", 0.3333, 0.1667, 0.2009], ["Si", 0.5, 0.5, 0.2009], ["Si", 0.6667, 0.8333, 0.2009], ["Si", 0.5, 1.0, 0.2009], ["Si", 0.6667, 0.3333, 0.2009], ["Si", 0.8333, 0.6667, 0.2009], ["Si", 0.8333, 0.1667, 0.2009], ["C", 0.1667, 0.6667, 0.2135], ["C", 0.3333, 0.0, 0.2135], ["C", 0.1667, 0.1667, 0.2135], ["C", 0.3333, 0.5, 0.2135], ["C", 0.5, 0.8333, 0.2135], ["C", 0.5, 0.3333, 0.2135], ["C", 0.6667, 0.6667, 0.2135], ["C", 0.8333, 0.0, 0.2135], ["C", 0.6667, 0.1667, 0.2135], ["C", 0.8333, 0.5, 0.2135], ["C", 0.0, 0.8333, 0.2135], ["C", 0.0, 0.3333, 0.2135], ["H", 0.1667, 0.6667, 0.2349], ["H", 0.3333, 0.0, 0.2349], ["H", 0.1667, 0.1667, 0.2349], ["H", 0.3333, 0.5, 0.2349], ["H", 0.5, 0.8333, 0.2349], ["H", 0.5, 0.3333, 0.2349], ["H", 0.6667, 0.6667, 0.2349], ["H", 0.8333, 0.0, 0.2349], ["H", 0.6667, 0.1667, 0.2349], ["H", 0.8333, 0.5, 0.2349], ["H", 0.0, 0.8333, 0.2349], ["H", 0.0, 0.3333, 0.2349], ["O", 0.7214, 0.1601, 0.6498], ["Ba", 0.5433, 0.1894, 0.6172], ["O", 0.0947, 0.507, 0.8948], ["O", 0.0195, 0.5365, 0.7703], ["O", 0.4056, 0.7887, 0.7708], ["O", 0.3194, 0.841, 0.9201], ["Ba", 0.8792, 0.2688, 0.9431], ["Ba", 0.0302, 0.1503, 0.7427], ["O", 0.3431, 0.7306, 0.7138], ["O", 0.9281, 0.0669, 0.6571], ["Al", 0.1697, 0.1721, 0.9516], ["Ba", 0.2879, 0.1722, 0.7976], ["O", 0.2734, 0.3611, 0.7141], ["O", 0.6267, 0.7994, 0.5797], ["Ba", 0.0691, 0.5218, 0.7225], ["O", 0.9907, 0.5109, 0.5791], ["O", 0.3399, 0.38, 0.6278], ["Ba", 0.0113, 0.6917, 0.9288], ["O", 0.9373, 0.8692, 0.7501], ["Ba", 0.1043, 0.9219, 0.6158], ["O", 0.8221, 0.6738, 0.9669], ["O", 0.4762, 0.4877, 0.5788], ["Ba", 0.5123, 0.3434, 0.9278], ["Ba", 0.7727, 0.5517, 0.7606], ["Ba", 0.7575, 0.9868, 0.615], ["Ba", 0.6819, 0.9021, 0.7863], ["O", 0.6008, 0.6269, 0.789], ["Ba", 0.8022, 0.4846, 0.6781], ["Al", 0.3224, 0.3404, 0.5943], ["Al", 0.6014, 0.5206, 0.8151], ["O", 0.7199, 0.0, 0.8306], ["Al", 0.0702, 0.8591, 0.7298], ["O", 0.006, 0.5008, 0.9661], ["O", 0.836, 0.1859, 0.581], ["O", 0.1536, 0.3196, 0.9668], ["O", 0.2294, 0.8873, 0.7465], ["O", 0.735, 0.4698, 0.8104], ["O", 0.5431, 0.3319, 0.878], ["Ba", 0.3106, 0.9799, 0.8827], ["O", 0.8199, 0.4989, 0.6259], ["Ba", 0.1356, 0.3402, 0.8582], ["O", 0.5005, 0.0015, 0.9678], ["O", 0.6403, 0.6034, 0.848], ["Ba", 0.4192, 0.21, 0.724], ["Ba", 0.8241, 0.8554, 0.6966], ["Al", 0.6705, 0.6788, 0.952], ["Ba", 0.6128, 0.6072, 0.624], ["O", 0.6729, 0.8298, 0.9672], ["O", 0.061, 0.7425, 0.8774], ["O", 0.3252, 0.7795, 0.859], ["Ba", 0.0008, 0.3575, 0.6196], ["O", 0.5033, 0.998, 0.5806], ["Ba", 0.3652, 0.7378, 0.5987], ["O", 0.8321, 0.6653, 0.5797], ["O", 0.3221, 0.0417, 0.6462], ["Ba", 0.8165, 0.5125, 0.8595], ["O", 0.3217, 0.1747, 0.9672], ["O", 0.1176, 0.0052, 0.707], ["O", 0.1324, 0.2752, 0.7881], ["O", 0.5142, 0.5226, 0.9672], ["O", 0.0008, 0.3612, 0.6718], ["O", 0.3699, 0.485, 0.8772], ["O", 0.1769, 0.3516, 0.5796], ["O", 0.9906, 0.0043, 0.5815], ["Ba", 0.3903, 0.5679, 0.6825], ["O", 0.9688, 0.6911, 0.7119], ["O", 0.6804, 0.3612, 0.578], ["O", 0.328, 0.1862, 0.5811], ["Al", 0.8607, 0.1778, 0.6721], ["O", 0.8003, 0.1581, 0.7579], ["Ba", 0.4623, 0.9495, 0.6749], ["Al", 0.7094, 0.1566, 0.7288], ["O", 0.3413, 0.6945, 0.9673], ["O", 0.1873, 0.8418, 0.9678], ["Al", 0.1486, 0.643, 0.8684], ["Al", 0.835, 0.5128, 0.592], ["Ba", 0.8952, 0.3139, 0.8], ["O", 0.7165, 0.3215, 0.7198], ["O", 0.4952, 0.783, 0.6396], ["Al", 0.3483, 0.8539, 0.9535], ["O", 0.2087, 0.221, 0.9189], ["O", 0.4481, 0.3245, 0.7647], ["O", 0.6486, 0.6118, 0.6748], ["O", 0.5218, 0.0225, 0.7284], ["Al", 0.378, 0.8555, 0.7407], ["Ba", 0.3097, 0.5329, 0.9239], ["Ba", 0.1846, 0.7289, 0.7992], ["O", 0.7912, 0.0989, 0.7035], ["Al", 0.4882, 0.4415, 0.8617], ["O", 0.0677, 0.5262, 0.8397], ["Ba", 0.3546, 0.5069, 0.7649], ["Ba", 0.5853, 0.8099, 0.8633], ["O", 0.4254, 0.3783, 0.8282], ["Ba", 0.1964, 0.187, 0.6701], ["O", 0.0156, 0.0214, 0.9662], ["O", 0.1807, 0.8239, 0.5799], ["O", 0.6464, 0.6335, 0.9192], ["O", 0.6851, 0.3257, 0.9653]]}, "structure_after_r2scan": {"lattice_angstrom": [[9.228, 5.328, 0.0], [-9.228, 5.328, 0.0], [0.0, 0.0, 50.124]], "sites_fractional": [["Si", 0.998, 0.4975, 0.5462], ["Si", 0.169, 0.8336, 0.5478], ["Si", 0.9961, 0.9986, 0.5494], ["Si", 0.1625, 0.3314, 0.5472], ["Si", 0.3318, 0.665, 0.537], ["Si", 0.3305, 0.1657, 0.5475], ["Si", 0.4996, 0.4976, 0.5468], ["Si", 0.6593, 0.8242, 0.5477], ["Si", 0.5004, 0.0021, 0.5482], ["Si", 0.6666, 0.3349, 0.5462], ["Si", 0.8344, 0.6679, 0.5472], ["Si", 0.8312, 0.1673, 0.5491], ["C", 0.1641, 0.6648, 0.5336], ["C", 0.3334, 0.0009, 0.535], ["C", 0.1636, 0.1656, 0.535], ["C", 0.3321, 0.4973, 0.5338], ["C", 0.4986, 0.8342, 0.5337], ["C", 0.4979, 0.3315, 0.5342], ["C", 0.6659, 0.6633, 0.5345], ["C", 0.828, 0.9968, 0.536], ["C", 0.666, 0.1671, 0.5348], ["C", 0.834, 0.5013, 0.5337], ["C", 0.0011, 0.8341, 0.5353], ["C", 0.9988, 0.3321, 0.5346], ["Si", 0.165, 0.6664, 0.4955], ["Si", 0.3334, 0.0011, 0.4971], ["Si", 0.1652, 0.1656, 0.4972], ["Si", 0.3331, 0.4984, 0.4955], ["Si", 0.5011, 0.835, 0.4957], ["Si", 0.4999, 0.3327, 0.4967], ["Si", 0.6674, 0.666, 0.4968], ["Si", 0.8326, 0.9993, 0.4978], ["Si", 0.6664, 0.1667, 0.4971], ["Si", 0.8332, 0.5, 0.4965], ["Si", 0.0003, 0.8342, 0.4974], ["Si", 0.999, 0.332, 0.4969], ["C", 0.1667, 0.5, 0.484], ["C", 0.3333, 0.8333, 0.484], ["C", 0.1667, 1.0, 0.484], ["C", 0.3333, 0.3333, 0.484], ["C", 0.5, 0.6667, 0.484], ["C", 0.5, 0.1667, 0.484], ["C", 0.6667, 0.5, 0.484], ["C", 0.8333, 0.8333, 0.484], ["C", 0.6667, 1.0, 0.484], ["C", 0.8333, 0.3333, 0.484], ["C", 0.0, 0.6667, 0.484], ["C", 0.0, 0.1667, 0.484], ["Si", 0.1667, 0.5, 0.4463], ["Si", 0.3333, 0.8333, 0.4463], ["Si", 0.1667, 1.0, 0.4463], ["Si", 0.3333, 0.3333, 0.4463], ["Si", 0.5, 0.6667, 0.4463], ["Si", 0.5, 0.1667, 0.4463], ["Si", 0.6667, 0.5, 0.4463], ["Si", 0.8333, 0.8333, 0.4463], ["Si", 0.6667, 1.0, 0.4463], ["Si", 0.8333, 0.3333, 0.4463], ["Si", 0.0, 0.6667, 0.4463], ["Si", 0.0, 0.1667, 0.4463], ["C", 0.1667, 0.6667, 0.4337], ["C", 0.3333, 0.0, 0.4337], ["C", 0.1667, 0.1667, 0.4337], ["C", 0.3333, 0.5, 0.4337], ["C", 0.5, 0.8333, 0.4337], ["C", 0.5, 0.3333, 0.4337], ["C", 0.6667, 0.6667, 0.4337], ["C", 0.8333, 0.0, 0.4337], ["C", 0.6667, 0.1667, 0.4337], ["C", 0.8333, 0.5, 0.4337], ["C", 0.0, 0.8333, 0.4337], ["C", 0.0, 0.3333, 0.4337], ["Si", 0.1667, 0.6667, 0.396], ["Si", 0.3333, 0.0, 0.396], ["Si", 0.1667, 0.1667, 0.396], ["Si", 0.3333, 0.5, 0.396], ["Si", 0.5, 0.8333, 0.396], ["Si", 0.5, 0.3333, 0.396], ["Si", 0.6667, 0.6667, 0.396], ["Si", 0.8333, 0.0, 0.396], ["Si", 0.6667, 0.1667, 0.396], ["Si", 0.8333, 0.5, 0.396], ["Si", 0.0, 0.8333, 0.396], ["Si", 0.0, 0.3333, 0.396], ["C", 1.0, 0.5, 0.3836], ["C", 0.1667, 0.8333, 0.3836], ["C", 0.0, 0.0, 0.3836], ["C", 0.1667, 0.3333, 0.3836], ["C", 0.3333, 0.6667, 0.3836], ["C", 0.3333, 0.1667, 0.3836], ["C", 0.5, 0.5, 0.3836], ["C", 0.6667, 0.8333, 0.3836], ["C", 0.5, 1.0, 0.3836], ["C", 0.6667, 0.3333, 0.3836], ["C", 0.8333, 0.6667, 0.3836], ["C", 0.8333, 0.1667, 0.3836], ["Si", 1.0, 0.5, 0.3458], ["Si", 0.1667, 0.8333, 0.3458], ["Si", 0.0, 0.0, 0.3458], ["Si", 0.1667, 0.3333, 0.3458], ["Si", 0.3333, 0.6667, 0.3458], ["Si", 0.3333, 0.1667, 0.3458], ["Si", 0.5, 0.5, 0.3458], ["Si", 0.6667, 0.8333, 0.3458], ["Si", 0.5, 1.0, 0.3458], ["Si", 0.6667, 0.3333, 0.3458], ["Si", 0.8333, 0.6667, 0.3458], ["Si", 0.8333, 0.1667, 0.3458], ["C", 0.1667, 0.6667, 0.3332], ["C", 0.3333, 0.0, 0.3332], ["C", 0.1667, 0.1667, 0.3332], ["C", 0.3333, 0.5, 0.3332], ["C", 0.5, 0.8333, 0.3332], ["C", 0.5, 0.3333, 0.3332], ["C", 0.6667, 0.6667, 0.3332], ["C", 0.8333, 0.0, 0.3332], ["C", 0.6667, 0.1667, 0.3332], ["C", 0.8333, 0.5, 0.3332], ["C", 0.0, 0.8333, 0.3332], ["C", 0.0, 0.3333, 0.3332], ["H", 0.1667, 0.6667, 0.3119], ["H", 0.3333, 0.0, 0.3119], ["H", 0.1667, 0.1667, 0.3119], ["H", 0.3333, 0.5, 0.3119], ["H", 0.5, 0.8333, 0.3119], ["H", 0.5, 0.3333, 0.3119], ["H", 0.6667, 0.6667, 0.3119], ["H", 0.8333, 0.0, 0.3119], ["H", 0.6667, 0.1667, 0.3119], ["H", 0.8333, 0.5, 0.3119], ["H", 0.0, 0.8333, 0.3119], ["H", 0.0, 0.3333, 0.3119], ["Si", 0.0017, 0.5073, 0.9979], ["Si", 0.1684, 0.8371, 0.0001], ["Si", 0.0025, 0.0045, 0.9992], ["Si", 0.1686, 0.3356, 0.0], ["Si", 0.3342, 0.672, 0.9998], ["Si", 0.3326, 0.1701, 0.9988], ["Si", 0.5026, 0.5054, 0.9991], ["Si", 0.6646, 0.8344, 0.9997], ["Si", 0.5005, 0.0026, 0.9999], ["Si", 0.6718, 0.3381, 0.9969], ["Si", 0.8331, 0.67, 0.9992], ["Si", 0.833, 0.1682, 0.0076], ["C", 0.1668, 0.6691, 0.0126], ["C", 0.3348, 0.0051, 0.0124], ["C", 0.1674, 0.1695, 0.0129], ["C", 0.334, 0.5035, 0.0116], ["C", 0.5013, 0.8368, 0.0129], ["C", 0.5023, 0.3362, 0.0107], ["C", 0.6677, 0.6699, 0.0129], ["C", 0.8338, 0.001, 0.0124], ["C", 0.6667, 0.1698, 0.0123], ["C", 0.8349, 0.5038, 0.0114], ["C", 0.0006, 0.8368, 0.0117], ["C", 0.001, 0.3376, 0.0118], ["Si", 0.1661, 0.6671, 0.0499], ["Si", 0.3332, 0.0007, 0.0499], ["Si", 0.1675, 0.1669, 0.0501], ["Si", 0.3339, 0.5005, 0.0497], ["Si", 0.4996, 0.8332, 0.0501], ["Si", 0.5007, 0.3341, 0.0491], ["Si", 0.6663, 0.6665, 0.05], ["Si", 0.8332, 0.9992, 0.0509], ["Si", 0.6657, 0.1671, 0.0507], ["Si", 0.8334, 0.5012, 0.0493], ["Si", 0.0004, 0.8338, 0.0497], ["Si", 0.0006, 0.3347, 0.0507], ["C", 0.1667, 0.5, 0.0627], ["C", 0.3333, 0.8333, 0.0627], ["C", 0.1667, 1.0, 0.0627], ["C", 0.3333, 0.3333, 0.0627], ["C", 0.5, 0.6667, 0.0627], ["C", 0.5, 0.1667, 0.0627], ["C", 0.6667, 0.5, 0.0627], ["C", 0.8333, 0.8333, 0.0627], ["C", 0.6667, 1.0, 0.0627], ["C", 0.8333, 0.3333, 0.0627], ["C", 0.0, 0.6667, 0.0627], ["C", 0.0, 0.1667, 0.0627], ["Si", 0.1667, 0.5, 0.1005], ["Si", 0.3333, 0.8333, 0.1005], ["Si", 0.1667, 1.0, 0.1005], ["Si", 0.3333, 0.3333, 0.1005], ["Si", 0.5, 0.6667, 0.1005], ["Si", 0.5, 0.1667, 0.1005], ["Si", 0.6667, 0.5, 0.1005], ["Si", 0.8333, 0.8333, 0.1005], ["Si", 0.6667, 1.0, 0.1005], ["Si", 0.8333, 0.3333, 0.1005], ["Si", 0.0, 0.6667, 0.1005], ["Si", 0.0, 0.1667, 0.1005], ["C", 0.1667, 0.6667, 0.113], ["C", 0.3333, 0.0, 0.113], ["C", 0.1667, 0.1667, 0.113], ["C", 0.3333, 0.5, 0.113], ["C", 0.5, 0.8333, 0.113], ["C", 0.5, 0.3333, 0.113], ["C", 0.6667, 0.6667, 0.113], ["C", 0.8333, 0.0, 0.113], ["C", 0.6667, 0.1667, 0.113], ["C", 0.8333, 0.5, 0.113], ["C", 0.0, 0.8333, 0.113], ["C", 0.0, 0.3333, 0.113], ["Si", 0.1667, 0.6667, 0.1507], ["Si", 0.3333, 0.0, 0.1507], ["Si", 0.1667, 0.1667, 0.1507], ["Si", 0.3333, 0.5, 0.1507], ["Si", 0.5, 0.8333, 0.1507], ["Si", 0.5, 0.3333, 0.1507], ["Si", 0.6667, 0.6667, 0.1507], ["Si", 0.8333, 0.0, 0.1507], ["Si", 0.6667, 0.1667, 0.1507], ["Si", 0.8333, 0.5, 0.1507], ["Si", 0.0, 0.8333, 0.1507], ["Si", 0.0, 0.3333, 0.1507], ["C", 1.0, 0.5, 0.1632], ["C", 0.1667, 0.8333, 0.1632], ["C", 0.0, 0.0, 0.1632], ["C", 0.1667, 0.3333, 0.1632], ["C", 0.3333, 0.6667, 0.1632], ["C", 0.3333, 0.1667, 0.1632], ["C", 0.5, 0.5, 0.1632], ["C", 0.6667, 0.8333, 0.1632], ["C", 0.5, 1.0, 0.1632], ["C", 0.6667, 0.3333, 0.1632], ["C", 0.8333, 0.6667, 0.1632], ["C", 0.8333, 0.1667, 0.1632], ["Si", 1.0, 0.5, 0.2009], ["Si", 0.1667, 0.8333, 0.2009], ["Si", 0.0, 0.0, 0.2009], ["Si", 0.1667, 0.3333, 0.2009], ["Si", 0.3333, 0.6667, 0.2009], ["Si", 0.3333, 0.1667, 0.2009], ["Si", 0.5, 0.5, 0.2009], ["Si", 0.6667, 0.8333, 0.2009], ["Si", 0.5, 1.0, 0.2009], ["Si", 0.6667, 0.3333, 0.2009], ["Si", 0.8333, 0.6667, 0.2009], ["Si", 0.8333, 0.1667, 0.2009], ["C", 0.1667, 0.6667, 0.2135], ["C", 0.3333, 0.0, 0.2135], ["C", 0.1667, 0.1667, 0.2135], ["C", 0.3333, 0.5, 0.2135], ["C", 0.5, 0.8333, 0.2135], ["C", 0.5, 0.3333, 0.2135], ["C", 0.6667, 0.6667, 0.2135], ["C", 0.8333, 0.0, 0.2135], ["C", 0.6667, 0.1667, 0.2135], ["C", 0.8333, 0.5, 0.2135], ["C", 0.0, 0.8333, 0.2135], ["C", 0.0, 0.3333, 0.2135], ["H", 0.1667, 0.6667, 0.2349], ["H", 0.3333, 0.0, 0.2349], ["H", 0.1667, 0.1667, 0.2349], ["H", 0.3333, 0.5, 0.2349], ["H", 0.5, 0.8333, 0.2349], ["H", 0.5, 0.3333, 0.2349], ["H", 0.6667, 0.6667, 0.2349], ["H", 0.8333, 0.0, 0.2349], ["H", 0.6667, 0.1667, 0.2349], ["H", 0.8333, 0.5, 0.2349], ["H", 0.0, 0.8333, 0.2349], ["H", 0.0, 0.3333, 0.2349], ["O", 0.7321, 0.1393, 0.6486], ["Ba", 0.5362, 0.1705, 0.6171], ["O", 0.0883, 0.4779, 0.898], ["O", 0.0028, 0.4669, 0.7697], ["O", 0.3888, 0.712, 0.7684], ["O", 0.3136, 0.8264, 0.9208], ["Ba", 0.9467, 0.2948, 0.9365], ["Ba", 0.0216, 0.0911, 0.7421], ["O", 0.3313, 0.6733, 0.7105], ["O", 0.9178, 0.0133, 0.6567], ["Al", 0.1572, 0.1695, 0.9516], ["Ba", 0.2527, 0.1018, 0.8024], ["O", 0.2729, 0.2996, 0.7139], ["O", 0.6209, 0.7896, 0.5789], ["Ba", 0.0623, 0.4676, 0.7215], ["O", 0.9948, 0.5057, 0.579], ["O", 0.3439, 0.3513, 0.6284], ["Ba", 0.015, 0.6903, 0.9279], ["O", 0.9221, 0.8078, 0.7497], ["Ba", 0.0894, 0.8922, 0.6157], ["O", 0.8237, 0.6756, 0.9665], ["O", 0.4741, 0.4803, 0.5791], ["Ba", 0.518, 0.3404, 0.9297], ["Ba", 0.7604, 0.4783, 0.7605], ["Ba", 0.7668, 0.9744, 0.6124], ["Ba", 0.6717, 0.8302, 0.7839], ["O", 0.5865, 0.5535, 0.7896], ["Ba", 0.7762, 0.4258, 0.6786], ["Al", 0.323, 0.3286, 0.5945], ["Al", 0.589, 0.4455, 0.8153], ["O", 0.7259, 0.9461, 0.8276], ["Al", 0.0515, 0.793, 0.7291], ["O", 0.007, 0.5052, 0.9658], ["O", 0.8376, 0.1818, 0.5811], ["O", 0.1603, 0.3243, 0.9674], ["O", 0.2108, 0.8117, 0.7447], ["O", 0.7243, 0.3977, 0.8105], ["O", 0.5567, 0.2861, 0.8814], ["Ba", 0.343, 0.9452, 0.8782], ["O", 0.8376, 0.4903, 0.6262], ["Ba", 0.1397, 0.2949, 0.8674], ["O", 0.4948, 0.9991, 0.9677], ["O", 0.6404, 0.5402, 0.8475], ["Ba", 0.3971, 0.1325, 0.7275], ["Ba", 0.8085, 0.8024, 0.6967], ["Al", 0.6747, 0.6851, 0.9522], ["Ba", 0.6164, 0.5948, 0.6241], ["O", 0.6719, 0.8317, 0.9675], ["O", 0.0755, 0.7152, 0.8738], ["O", 0.3422, 0.7215, 0.8656], ["Ba", 0.9984, 0.3472, 0.6207], ["O", 0.5042, 0.9911, 0.5802], ["Ba", 0.3649, 0.7317, 0.5987], ["O", 0.8348, 0.6577, 0.5802], ["O", 0.3208, 0.9974, 0.6451], ["Ba", 0.8249, 0.4604, 0.8578], ["O", 0.3137, 0.1738, 0.966], ["O", 0.1017, 0.9416, 0.7067], ["O", 0.1155, 0.211, 0.7873], ["O", 0.5169, 0.5263, 0.9666], ["O", 0.0095, 0.3111, 0.6728], ["O", 0.3871, 0.4372, 0.8813], ["O", 0.1793, 0.3456, 0.5801], ["O", 0.9923, 0.9963, 0.5815], ["Ba", 0.3724, 0.5049, 0.6804], ["O", 0.9461, 0.6245, 0.7118], ["O", 0.6804, 0.3562, 0.5787], ["O", 0.3298, 0.178, 0.5805], ["Al", 0.8596, 0.1326, 0.6712], ["O", 0.7901, 0.0918, 0.757], ["Ba", 0.4681, 0.9082, 0.6744], ["Al", 0.6964, 0.0957, 0.7288], ["O", 0.3386, 0.6929, 0.9676], ["O", 0.1826, 0.8406, 0.9676], ["Al", 0.1534, 0.6034, 0.8693], ["Al", 0.8392, 0.5041, 0.5922], ["Ba", 0.8849, 0.2376, 0.8008], ["O", 0.6946, 0.2576, 0.721], ["O", 0.494, 0.7481, 0.6391], ["Al", 0.3428, 0.8505, 0.9542], ["O", 0.1392, 0.2047, 0.9189], ["O", 0.4167, 0.2411, 0.7688], ["O", 0.6382, 0.5641, 0.6739], ["O", 0.5109, 0.9566, 0.7289], ["Al", 0.3642, 0.7868, 0.7389], ["Ba", 0.3555, 0.5811, 0.921], ["Ba", 0.17, 0.6591, 0.7971], ["O", 0.7759, 0.0474, 0.7015], ["Al", 0.4928, 0.385, 0.8637], ["O", 0.0768, 0.4788, 0.8421], ["Ba", 0.3432, 0.4346, 0.7647], ["Ba", 0.6083, 0.7552, 0.8622], ["O", 0.4181, 0.309, 0.8315], ["Ba", 0.188, 0.1323, 0.6708], ["O", 0.0073, 0.0219, 0.967], ["O", 0.183, 0.8195, 0.5794], ["O", 0.6464, 0.654, 0.9187], ["O", 0.6808, 0.328, 0.9652]]}, "definitions": "The barrier for holes is the channel's valence edge less the insulator's, and that for electrons is the insulator's conduction edge less the channel's. By our own rule, the glass's valence edge passes over one filled level for every 20 anions, which in oxides usually puts it 0.2 to 0.7 eV under the highest, and with nitrogen can put it further. Its conduction edge passes over up to as many empty levels that are spread over fewer than ten atoms.", "run_times": ["r²SCAN and HSE06 on the channel's crystal (8 atoms): 8 s on 16 vCPUs (Intel Xeon).", "melt, quench and vibrations of the glass with PET-MAD, 6 runs (99 atoms): 1,815 to 1,906 s each on 4 vCPUs (AMD EPYC).", "r²SCAN relaxation of the glass in the DFT code, 6 runs (99 atoms): 139 to 745 s each on 16 vCPUs (AMD EPYC, Intel Xeon).", "levels of the glass in the DFT code, once with HSE06 and twice with dielectric-dependent PBE0, 6 runs (99 atoms): 243 to 497 s each on 16 vCPUs (AMD EPYC, Intel Xeon).", "melt and quench of the insulator on the channel with PET-MAD, 10 runs (266 atoms): 918 to 1,415 s each on 16 vCPUs (AMD EPYC).", "r²SCAN relaxation of the stack in the DFT code, 10 runs (362 atoms): 272 to 415 s each on 16 vCPUs (AMD EPYC)."]}